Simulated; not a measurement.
{"formula": "Y5Si4", "space_group": "P2_1/c", "property": "electric field gradients and quadrupole couplings", "method": {"name": "r²SCAN", "program": "dft", "known_error": "In our tests on 74 crystals, none a known magnet or with a U, 83 quadrupole couplings lay typically 10% from the measured ones, but small ones can be far off, and in four salts with nearly degenerate d orbitals Fe's Mössbauer splittings were mostly 1.6 to 3 times too large."}, "notes": ["The gradients are for atoms at rest. Vzz is the tensor's principal value of largest size. A site's number counts its element's sites in the structure's order.", "The gradients are those of the magnetic state, whose order, uneven filling of the orbitals or slight distortion can give a site a gradient or an asymmetry that the structure's symmetry forbids. Where it makes a site's atoms differ, the largest is given."], "caution": "Some of these results are doubtful; see the notes after them.", "structure": {"cell": {"a": 14.674, "b": 7.678, "c": 7.536, "beta": 94.36}, "sites": [["Y", "4e", 0.1017, 0.1791, 0.4893], ["Y", "4e", 0.1181, 0.6631, 0.6392], ["Y", "4e", 0.2461, 0.0036, 0.8241], ["Y", "4e", 0.3786, 0.6782, 0.6735], ["Y", "4e", 0.3984, 0.1841, 0.5244], ["Si", "4e", 0.0438, 0.5318, 0.2883], ["Si", "4e", 0.2522, 0.1283, 0.2108], ["Si", "4e", 0.2519, 0.6088, 0.9511], ["Si", "4e", 0.4583, 0.5265, 0.3572]], "relaxed_in": "r²SCAN", "starting_structure": "a calculated one from the Materials Project"}, "values": {"sites": {"Y1": {"Vzz_1e21_V_per_m2": 4.2, "asymmetry": 0.63}, "Y2": {"Vzz_1e21_V_per_m2": -2.69, "asymmetry": 0.82}, "Y3": {"Vzz_1e21_V_per_m2": 1.92, "asymmetry": 0.94}, "Y4": {"Vzz_1e21_V_per_m2": 3.16, "asymmetry": 0.7}, "Y5": {"Vzz_1e21_V_per_m2": 4.86, "asymmetry": 0.12}, "Si1": {"Vzz_1e21_V_per_m2": -2.01, "asymmetry": 0.6, "Vzz_axis": "at 49° to its shortest bond (to Y)"}, "Si2": {"Vzz_1e21_V_per_m2": 3.41, "asymmetry": 0.34, "Vzz_axis": "towards a neighbouring Si"}, "Si3": {"Vzz_1e21_V_per_m2": 2.93, "asymmetry": 0.24, "Vzz_axis": "at 18° to its shortest bond (to Si)"}, "Si4": {"Vzz_1e21_V_per_m2": 3.02, "asymmetry": 0.99}}}, "ground_state": {"method": "r²SCAN", "program": "dft", "energy_above_hull_meV_per_atom": 11, "magnetic_order": "ferromagnetic"}, "notes_on_the_results": {"notes": ["By Löwdin's projections, Si2's p orbital along the axis of Vzz holds 0.93 electrons, and the two across it 1.15 each on average; Si3's p orbital along the axis of Vzz holds 0.95 electrons, and the two across it 1.14 each on average; Si4's p orbital along the axis of Vzz holds 0.94 electrons, and the two across it 1.15 each on average. These counts move charge from anions to cations, so they compare only between sites with like neighbours, and to about 0.03 electron. In our tests such counts followed large changes of a gradient, but not always those of about 10%.", "At Y1, Y2, Y3, Y4 and Y5, a coarser mesh of k-points may change the gradient by up to a quarter, or by 0.04 × 10²¹ V/m² where it is small.", "Where the asymmetry is near 1, Vzz's sign and axis say little.", "The remaining notes are on the crystal's structure and ground state.", "DFT often gives a metal weak moments that the real one lacks, so this one's may not be real."]}, "run_times": {"this_property": ["r²SCAN single point with electric field gradients, 2 runs (36 atoms, spin-polarised): 1.9 min (64 k-points) and 2.6 min (147 k-points) on 16 vCPUs (AMD EPYC).", "r²SCAN single point (36 atoms, 120 k-points, spin-polarised): 3.0 min on 16 vCPUs (AMD EPYC).", "Together these used 2.0 vCPU-hours."]}}